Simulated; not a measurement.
{"material": "amorphous SiO₂/largely crystalline HfO₂ with an oxide layer of 50% Mg and 50% Sr", "family": "dipole layers between amorphous silica and largely crystalline hafnia", "design": {"dopant": "Mg", "codopant": "Sr", "share": 50}, "added_cations_1e14_per_cm2": {"Mg": 3.63, "Sr": 3.63}, "method": "Learned potentials made this structure. NEP89 quenched the two films, and PET-MAD relaxed them, and then, with every mass set to 25 u, melted the middle of the stack at 5000 K, held it at 3200 K for 4.5 ps, cooled it to 1400 K in 9 ps and then to 100 K, and relaxed it. r²SCAN at 500 eV (PAW, Γ point, dipole correction) then relaxed it for up to 12 steps, towards 0.12 eV/Å. Atoms tagged 0 stayed where the potentials put them, and those tagged 2 moved as one body. The undoped stacks' and crystalline oxides' values were calculated beforehand in the DFT code, with the same PAW files. A threshold shift is the vacuum step of a blank, which is the same stack with a layer of HfO₂, less this stack's.", "check_against_measurements": "This method missed its check: for six elements, differences between mean shifts were 0.32 V off, where 0.25 was allowed and predicting no change gives 0.44. That supports a large change's direction, and not its size. The other quantities are unchecked. Measured with Sr alone, in other stacks: the most negative of five caps of unknown dose (Kirsch et al., Applied Physics Letters, 2008), whose shifts were 0.25 to 0.6 V in size (Sivasubramani et al., VLSI Symposium 2007).", "limits": "There is no silicon channel, gate metal or fixed charge, and the layer was put at the interface by hand. The potentials have no explicit long-range electrostatics. PET-MAD's energies favour large dipoles more than r²SCAN's do, so it probably exaggerates differences between layers. The slab's free faces can set its gap. The melt's height is fixed by an assumed volume for each oxide, which the added thickness mostly repeats.", "note": "This is one small glass. Its step scatters from glass to glass by 0.6 to 1.2 V, depending on the layer, so only the mean of many is a prediction. A state's shares are as the DFT code divides it among the atoms, and another division would give other shares.", "zero_of_the_shifts": "The blank only adds HfO₂ to HfO₂, which should shift nothing, yet its vacuum step lies 0.26 ± 0.05 V from that of the stack with no layer, for an unknown cause. So the zero of these shifts is unsure by about that much, and those from the blank were mostly more negative than the measured ones.", "threshold_shift_of_all_cells_V": {"mean": -0.717, "standard_error": 0.08, "cells": 128, "mean_from_the_stack_with_no_layer": -0.452}, "r2SCAN": {"vacuum_step_hafnia_less_silica_eV": -0.303, "slab_gap_eV": 4.138, "highest_filled_state_shares": {"O": 0.94, "Si": 0.0, "Hf": 0.04, "Sr": 0.01, "Mg": 0.0}, "lowest_empty_state_shares": {"O": 0.68, "Si": 0.28, "Hf": 0.01, "Sr": 0.02, "Mg": 0.01}, "threshold_shift_V": -1.7, "largest_force_left_eV_per_angstrom": 0.056, "dopants": {"Mg": {"effective_coordination_number": 4.18, "oxygen_bond_angstrom": 2.018, "share_of_its_oxygens_on_Si": 0.25, "share_of_its_oxygens_on_Hf": 0.75}, "Sr": {"effective_coordination_number": 5.22, "oxygen_bond_angstrom": 2.515, "share_of_its_oxygens_on_Si": 0.56, "share_of_its_oxygens_on_Hf": 0.5}}, "Si_O_Si_bridges": 44, "oxygens_on_one_Si": 8, "O_O_bonds": 0}, "structure_from_the_learned_potentials": {"cell_angstrom": [10.5, 10.5, 29.0], "elements": "O O Si O Si Si Si O O O O Si O O O O O O O Si O Si O Si O Si Si O O Si O Si O O O O O Si O O Si O Si Si O O Si O O O O Si Si O O O Si O Si O O O O O O O O Si O Si Si O Hf O O Hf O Hf O O Hf O Hf O O O O O Hf Hf O O Hf O O O O Hf O O Hf O O O O O O O Hf Hf O O O O Hf O Hf O Hf Hf O O Hf Hf Hf O O Hf O O Hf O Hf O O O O Hf O Hf O O O O Sr Sr O O Mg O Sr O O O O Sr Mg O Mg Mg", "tags": "0111000110110110100101010110110110111100010001011111101100011000100111012211111112222121122112112121121111221221212222211222112122222111221121211111111111111111", "positions_angstrom": [[1.367, 3.552, 9.09], [0.469, 4.778, 11.036], [6.729, 5.071, 9.662], [2.478, 3.075, 11.508], [2.68, 0.043, 7.295], [1.785, 3.06, 7.594], [7.221, 2.867, 5.979], [4.568, 9.36, 12.773], [9.124, 0.267, 10.56], [1.906, 1.447, 7.527], [8.055, 8.806, 11.788], [3.872, 8.103, 13.51], [5.672, 4.278, 8.682], [1.928, 2.686, 15.29], [4.13, 6.611, 12.709], [3.459, 10.0, 8.641], [2.033, 1.115, 13.227], [0.466, 3.497, 6.669], [2.461, 7.602, 8.621], [8.672, 1.657, 13.899], [6.526, 1.433, 5.578], [0.686, 8.334, 12.956], [8.234, 2.994, 7.331], [7.684, 9.99, 10.648], [9.153, 5.465, 6.601], [4.217, 6.425, 11.068], [8.318, 9.021, 13.423], [6.089, 9.77, 6.812], [6.347, 0.195, 11.249], [5.008, 0.301, 12.173], [8.081, 5.749, 8.92], [0.172, 10.287, 10.578], [3.742, 0.789, 11.262], [5.876, 3.805, 6.192], [8.412, 2.571, 12.593], [0.217, 7.03, 12.169], [5.691, 6.077, 10.497], [1.861, 4.216, 10.483], [10.291, 7.312, 7.914], [7.688, 7.738, 7.39], [4.943, 3.433, 7.503], [0.613, 9.569, 11.953], [8.811, 6.591, 7.722], [9.366, 3.856, 6.449], [3.839, 0.305, 6.148], [3.799, 7.961, 10.688], [5.399, 0.698, 6.544], [3.09, 5.324, 10.594], [8.918, 5.125, 12.733], [6.447, 4.25, 13.379], [2.178, 8.215, 13.631], [0.001, 5.436, 12.448], [7.692, 4.038, 12.4], [5.242, 8.067, 8.602], [7.345, 4.12, 10.804], [8.239, 0.138, 13.591], [3.756, 8.474, 9.173], [8.5, 3.417, 5.06], [6.584, 8.789, 7.979], [5.227, 1.406, 13.325], [0.947, 4.976, 13.634], [1.533, 9.385, 6.999], [3.312, 3.668, 7.292], [7.314, 9.8, 9.028], [4.495, 7.926, 14.942], [0.505, 9.265, 9.392], [5.182, 1.82, 7.734], [1.301, 1.346, 14.696], [10.234, 1.744, 14.317], [2.324, 1.444, 11.669], [1.046, 8.33, 8.178], [1.158, 1.073, 10.608], [8.445, 9.636, 22.406], [4.947, 0.572, 23.933], [0.309, 9.086, 17.829], [1.482, 0.166, 18.362], [1.482, 9.417, 20.192], [5.152, 5.406, 18.68], [10.048, 6.398, 18.967], [4.959, 9.544, 20.242], [10.147, 2.595, 19.819], [10.193, 5.504, 22.124], [1.441, 4.385, 22.41], [3.195, 0.248, 22.121], [3.194, 5.495, 22.115], [1.26, 0.108, 15.727], [10.195, 0.253, 22.113], [4.629, 3.5, 15.583], [1.231, 5.274, 18.596], [6.695, 6.971, 23.506], [1.443, 0.57, 23.934], [8.432, 5.448, 16.437], [4.907, 0.339, 18.218], [1.44, 3.012, 23.884], [7.067, 6.522, 18.92], [3.135, 1.587, 17.922], [4.94, 3.014, 23.888], [5.808, 2.066, 15.088], [3.193, 2.97, 21.928], [8.421, 9.175, 19.932], [6.728, 2.708, 19.817], [8.442, 5.824, 23.94], [1.659, 5.168, 16.668], [3.283, 9.467, 18.136], [2.246, 6.942, 18.927], [1.488, 1.579, 19.913], [10.194, 8.227, 21.927], [6.694, 8.225, 21.923], [6.539, 8.209, 19.763], [10.195, 6.974, 23.512], [4.944, 5.822, 23.929], [4.998, 4.079, 20.363], [10.195, 2.977, 21.926], [6.652, 4.036, 18.283], [3.195, 6.969, 23.503], [3.194, 8.221, 21.919], [10.196, 1.72, 23.508], [6.696, 0.252, 22.116], [6.695, 1.718, 23.511], [3.207, 2.758, 19.828], [8.45, 4.073, 20.255], [8.446, 0.57, 23.934], [1.444, 9.635, 22.405], [3.195, 1.718, 23.512], [8.495, 5.214, 18.354], [5.337, 0.462, 16.151], [8.444, 8.266, 23.88], [3.248, 8.325, 19.855], [4.944, 8.263, 23.877], [8.446, 3.012, 23.882], [4.944, 4.38, 22.409], [6.695, 5.5, 22.118], [8.445, 4.387, 22.412], [4.761, 6.162, 16.979], [8.438, 1.523, 20.085], [4.813, 6.997, 19.91], [1.446, 8.264, 23.878], [4.946, 9.634, 22.406], [4.894, 1.623, 19.835], [8.382, 0.12, 18.399], [1.446, 5.823, 23.935], [6.776, 1.313, 18.231], [6.689, 2.973, 21.931], [10.146, 1.129, 18.235], [6.403, 5.983, 15.182], [3.247, 4.203, 13.672], [10.154, 3.844, 18.196], [1.395, 4.108, 20.289], [10.153, 9.494, 16.021], [7.314, 8.291, 14.404], [10.234, 4.106, 15.575], [6.298, 9.214, 18.024], [9.927, 8.67, 14.015], [8.391, 10.004, 16.516], [3.301, 4.251, 18.483], [2.78, 7.461, 16.528], [10.336, 8.218, 19.656], [7.811, 2.264, 15.123], [6.594, 9.354, 15.978], [3.016, 3.4, 16.733]]}, "structure_after_r2SCAN": {"cell_angstrom": [10.5, 10.5, 29.0], "elements": "O O Si O Si Si Si O O O O Si O O O O O O O Si O Si O Si O Si Si O O Si O Si O O O O O Si O O Si O Si Si O O Si O O O O Si Si O O O Si O Si O O O O O O O O Si O Si Si O Hf O O Hf O Hf O O Hf O Hf O O O O O Hf Hf O O Hf O O O O Hf O O Hf O O O O O O O Hf Hf O O O O Hf O Hf O Hf Hf O O Hf Hf Hf O O Hf O O Hf O Hf O O O O Hf O Hf O O O O Sr Sr O O Mg O Sr O O O O Sr Mg O Mg Mg", "tags": "0111000110110110100101010110110110111100010001011111101100011000100111012211111112222121122112112121121111221221212222211222112122222111221121211111111111111111", "positions_angstrom": [[1.367, 3.552, 9.09], [0.455, 4.848, 10.981], [6.739, 5.052, 9.663], [2.437, 3.14, 11.54], [2.68, 0.043, 7.295], [1.785, 3.06, 7.594], [7.221, 2.867, 5.979], [4.569, 9.412, 12.64], [9.154, 0.316, 10.499], [1.906, 1.447, 7.527], [8.106, 8.848, 11.763], [3.902, 8.155, 13.404], [5.672, 4.278, 8.682], [2.04, 2.714, 15.251], [4.159, 6.622, 12.66], [3.459, 10.0, 8.641], [2.168, 1.103, 13.175], [0.466, 3.497, 6.669], [2.461, 7.602, 8.621], [8.841, 1.705, 13.855], [6.526, 1.433, 5.578], [0.707, 8.383, 12.91], [8.234, 2.994, 7.331], [7.724, 10.027, 10.63], [9.153, 5.465, 6.601], [4.227, 6.414, 11.033], [8.386, 9.105, 13.393], [6.089, 9.77, 6.812], [6.394, 0.246, 11.206], [5.041, 0.37, 12.104], [8.081, 5.749, 8.92], [0.201, 10.334, 10.55], [3.814, 0.909, 11.162], [5.876, 3.805, 6.192], [8.656, 2.649, 12.543], [0.22, 7.093, 12.111], [5.71, 6.071, 10.484], [1.846, 4.248, 10.478], [10.291, 7.312, 7.914], [7.688, 7.738, 7.39], [4.943, 3.433, 7.503], [0.62, 9.633, 11.932], [8.811, 6.591, 7.722], [9.366, 3.856, 6.449], [3.839, 0.305, 6.148], [3.8, 7.952, 10.673], [5.399, 0.698, 6.544], [3.092, 5.339, 10.54], [8.835, 5.27, 12.567], [6.574, 4.105, 13.415], [2.214, 8.239, 13.527], [-0.061, 5.512, 12.378], [7.773, 4.018, 12.354], [5.242, 8.067, 8.602], [7.313, 4.054, 10.782], [8.324, 0.224, 13.493], [3.756, 8.474, 9.173], [8.5, 3.417, 5.06], [6.584, 8.789, 7.979], [5.283, 1.441, 13.265], [0.806, 4.999, 13.595], [1.533, 9.385, 6.999], [3.312, 3.668, 7.292], [7.314, 9.8, 9.028], [4.548, 7.98, 14.814], [0.505, 9.265, 9.392], [5.182, 1.82, 7.734], [1.469, 1.348, 14.65], [10.391, 1.687, 14.287], [2.384, 1.498, 11.628], [1.046, 8.33, 8.178], [1.217, 1.097, 10.57], [8.646, 9.796, 22.319], [5.148, 0.731, 23.846], [0.448, 9.247, 17.815], [1.673, 0.302, 18.341], [1.692, 9.566, 20.12], [5.346, 5.566, 18.604], [10.259, 6.552, 18.864], [5.149, 9.707, 20.152], [10.359, 2.771, 19.744], [10.394, 5.664, 22.037], [1.642, 4.544, 22.323], [3.396, 0.408, 22.034], [3.395, 5.655, 22.028], [1.493, 0.093, 15.65], [10.396, 0.413, 22.026], [4.728, 3.666, 15.475], [1.437, 5.417, 18.465], [6.896, 7.131, 23.419], [1.644, 0.73, 23.847], [8.583, 5.562, 16.356], [5.106, 0.515, 18.123], [1.642, 3.172, 23.797], [7.266, 6.698, 18.835], [3.298, 1.725, 17.857], [5.141, 3.173, 23.801], [5.965, 2.314, 14.892], [3.394, 3.129, 21.841], [8.613, 9.338, 19.86], [6.93, 2.864, 19.736], [8.643, 5.983, 23.853], [1.847, 5.282, 16.518], [3.478, 9.614, 18.055], [2.445, 7.082, 18.84], [1.682, 1.732, 19.866], [10.395, 8.386, 21.84], [6.895, 8.385, 21.836], [6.73, 8.383, 19.678], [10.396, 7.134, 23.425], [5.145, 5.982, 23.842], [5.187, 4.239, 20.271], [10.396, 3.137, 21.839], [6.842, 4.19, 18.202], [3.396, 7.128, 23.416], [3.395, 8.381, 21.832], [10.397, 1.88, 23.421], [6.897, 0.412, 22.029], [6.896, 1.878, 23.424], [3.399, 2.923, 19.754], [8.65, 4.243, 20.159], [8.647, 0.73, 23.847], [1.645, 9.795, 22.318], [3.396, 1.878, 23.425], [8.682, 5.389, 18.286], [5.555, 0.729, 16.07], [8.645, 8.425, 23.792], [3.455, 8.467, 19.773], [5.145, 8.423, 23.79], [8.647, 3.172, 23.794], [5.145, 4.54, 22.322], [6.896, 5.66, 22.031], [8.646, 4.547, 22.324], [4.942, 6.347, 16.917], [8.665, 1.689, 20.006], [5.019, 7.159, 19.83], [1.648, 8.424, 23.791], [5.147, 9.794, 22.318], [5.085, 1.793, 19.732], [8.617, 0.29, 18.341], [1.648, 5.982, 23.848], [6.993, 1.45, 18.19], [6.89, 3.133, 21.844], [10.371, 1.319, 18.138], [6.521, 6.106, 15.125], [3.11, 4.428, 13.788], [10.348, 4.008, 18.108], [1.592, 4.276, 20.182], [10.332, 9.585, 15.992], [7.368, 8.43, 14.395], [10.302, 4.071, 15.608], [6.481, 9.377, 17.931], [9.978, 8.721, 13.988], [8.606, 10.202, 16.44], [3.49, 4.394, 18.38], [2.935, 7.653, 16.473], [10.518, 8.352, 19.617], [7.998, 2.356, 15.06], [6.812, 9.609, 15.939], [3.189, 3.44, 16.679]]}, "run_times": ["melt and quench of 2 cells with the learned potential PET-MAD, 64 runs (160 atoms): 1,977 to 6,755 s each on 4 vCPUs (AMD EPYC, Intel Xeon).", "r²SCAN relaxation, 128 runs (160 atoms): 87 to 1,146 s each on 16 vCPUs (AMD EPYC, Intel Xeon).", "HSE06 single point, 4 runs (160 atoms): 406 to 487 s each on 16 vCPUs (AMD EPYC)."]}